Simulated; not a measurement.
{"capacitor": "A film of wurtzite Al₀.₆₇Sc₀.₃₃N (0001), 8 cation planes thick, at the polar bulk's lattice, between N-ended ZrN(111) electrodes", "model": "It's a periodic stack at 0 K, which starts as one domain with abrupt, coherent interfaces, though the search may move their outermost anions. One slab of the electrode joins the film's top to the next image's bottom, which shorts the capacitor. The cell's area is 27.6 Å², each plane has 3 of the film's cations, and the electrodes are strained onto it. The alloy is one ordered arrangement, with the same composition in every layer, and its rarer cations in zigzag chains of neighbours across the film, so its gap can differ from a random alloy's. Unless a change is named, the film starts stoichiometric, in whole bilayers. Polarisation is counted from the flat, layered form's, so it points to the metal-polar face.", "method": "Plane-wave PAW DFT in VASP 6.6.1 at 520 eV, with 6 irreducible k-points, Gaussian smearing of 0.15 eV and no spin. For each face the learned potential PET-MAD proposed structures, from a basin-hopping search of the registry and the outermost atoms' places, at one orientation of the electrode. The whole stack's atoms and its third cell vector were then relaxed in r²SCAN+rVV10, with PET-MAD proposing the steps. Every other method is a single point on that structure. A barrier is the distance from the Fermi level to the film's band edge, extrapolated to its outermost cations along the straight line of the electrostatic potential at its middle's atoms, whose slope is the field. In a polar (001) fluorite that line is fitted with a tail from each face, which falls to 31% a plane, so its field is the one that the middle would have without the faces' distortions. r²SCAN+rVV10's edges are those of a crystal that repeats the film's middle, on a Γ-centred mesh and without spin–orbit coupling. Each other method's edges are those, moved by its difference from r²SCAN+rVV10 in the bulk. r²SCAN+rVV10, PBEsol, LDA and RPBE, whose gaps are too small, are each self-consistent in the whole stack, as is TASK, whose gap is wider. The values with HSE06's edges keep r²SCAN+rVV10's potential and Fermi level in the stack. The polarisation is the Berry phase of the crystal that repeats the middle, and the displacement field adds the electrons' response to the film's field, by PBEsol's optical permittivity. A layer's offset is null where it lacks a fifth or more of the bulk's anions. A contact is a pair within 1.2 times the sum of its covalent radii, and isn't a bond where anions lie between two metals.", "known_errors": "These ideal interfaces miss our marks against measured ones, which are rough, oxidised and full of defects. Our 52 barriers with HSE06's edges are a mean of 0.6 eV (28%) off, counting three that we couldn't calculate as wholly wrong, and their changes between electrodes 0.47 eV (94%), with 71% of signs right. In GaN the Fermi level always came out too near the valence band, by up to 1.2 eV. In our own tests, HSE06 in the whole stack differed from its edges alone by a mean of 0.15 eV, and by up to 0.7 (25%). An electrode twice as thick moved two stacks' barriers by up to 0.07 eV (3%), and Quantum ESPRESSO matched VASP's PBEsol barriers to a mean of 0.01 eV (under 1%). The barriers' changes on switching also miss our mark. Eight are a mean of 0.7 eV (130%) from measured ones, which is worse than guessing no change. SrRuO₃'s screening length on BaTiO₃ is 2.1 and 3.4 times two measured ones. An electrode twice as thick moved two stacks' changes by 0.05 eV (14 and 10%). Faces of nearly the same energy can have very different barriers, and the search can miss a lower one. Between HfO₂, Hf₀.₅Zr₀.₅O₂ and ZrO₂ on one electrode, beyond the usual shift between those films, 30% of the barriers differed by over 0.25 eV (14% of their mean), and the worst by 2.5 eV, which can reverse the change on switching. So such a difference may come from the face that was found, and not from the film or electrode.", "numerical_checks": "The relaxation took 9 DFT points, and left a largest force of 0.024 eV/Å. A single point with spin ended with no moment over 0.05 µB. A finer k-mesh moves PBEsol's barriers by up to 0.032 eV (1.1% of its gap), and the voltage across the film from -0.698 to -0.692 V (by 1%).", "the_film's_bulk": {"lattice": "stress-free", "atoms_in_its_cell": 12, "that_cell's_r²SCAN+rVV10_edges_A": [5.636, 5.657, 4.96], "angles_deg": [90.0, 90.0, 119.9], "gaps_eV": {"r²SCAN+rVV10": 3.28, "PBEsol": 2.8, "LDA": 2.75, "RPBE": 2.94, "TASK": 3.93, "HSE06": 4.2}, "the_polar_phase's_r²SCAN+rVV10_polarisation_across_the_film_uC_per_cm2": 106.3, "its_PBEsol_optical_permittivity": 5.7}, "the_electrodes": {"crystal": "rock-salt ZrN", "face": "N-ended ZrN(111)", "r²SCAN+rVV10_bulk_a_b_c_A": [4.577, 4.577, 4.577], "principal_strains_to_fit_the_film_percent": [1.0, 0.5], "atomic_planes": 11, "atoms_in_its_first_plane": {"N": 3}}, "on_switching": {"about": "The downward state is the upward one inverted. Each polarity has its own lowest interfaces, so these include any change in their bonding or registry, which a real electrode may not follow. The effective screening length is ε₀ times the barrier's change over the displacement field's, and is negative where that bonding outweighs the imperfect screening.", "either_electrode": {"electron_barrier_with_the_polarisation_pointing_away_less_towards_it_eV": {"r²SCAN+rVV10": 0.79, "PBEsol": 0.7, "LDA": 0.7, "RPBE": 0.72, "TASK": 0.86, "the_methods_agree_in_sign": "yes", "PBEsol_on_a_finer_k-mesh": 0.69}, "r²SCAN+rVV10_effective_screening_length_A": 0.035}}, "polarised_upwards": {"outcome": "It stays polar, with 96% of the bulk's polarisation across its middle.", "between_the_outermost_cation_planes_A": 17.23, "barriers_at_the_bottom_and_top_eV": {"HSE06's edges on r²SCAN+rVV10's line-up": {"for_electrons": [2.38, 1.6], "for_holes": [1.66, 2.44]}, "r²SCAN+rVV10": {"for_electrons": [2.05, 1.26], "for_holes": [1.08, 1.87]}, "PBEsol": {"for_electrons": [1.76, 1.07], "for_holes": [0.88, 1.57]}, "LDA": {"for_electrons": [1.74, 1.04], "for_holes": [0.86, 1.56]}, "RPBE": {"for_electrons": [1.86, 1.14], "for_holes": [0.93, 1.64]}, "TASK": {"for_electrons": [2.45, 1.59], "for_holes": [1.32, 2.18]}, "PBEsol_on_a_finer_k-mesh": {"for_electrons": [1.79, 1.1], "for_holes": [0.85, 1.54]}}, "upward_field_in_the_film_MV_per_cm": {"r²SCAN+rVV10": -4.6, "PBEsol": -4.1, "LDA": -4.1, "RPBE": -4.2, "TASK": -5.0}, "r²SCAN+rVV10_in_the_middle": {"upward_polarisation_of_its_structure_at_no_field_uC_per_cm2": 101.6, "upward_displacement_field_uC_per_cm2": 99.3, "strain_across_the_film_percent": -0.5}, "r²SCAN+rVV10_cation_planes_from_the_bottom": {"height_A": [0.0, 2.44, 4.92, 7.39, 9.86, 12.33, 14.79, 17.23], "cations'_offset_above_their_layer's_anions_A": [0.47, 0.48, 0.48, 0.48, 0.48, 0.48, 0.46, 0.47], "that_offset_in_the_bulk_A": [0.5, 0.5, 0.5, 0.5, 0.5, 0.5, 0.5, 0.5], "states_at_the_Fermi_level_per_eV_and_cation": [2.9e-05, 2.6e-06, 6.3e-07, 8e-07, 6.4e-06, 2.3e-05, 0.00027, 0.00095], "cations'_mean_Bader_charge_e": [2.23, 2.24, 2.23, 2.23, 2.23, 2.23, 2.23, 2.24]}, "r²SCAN+rVV10_interfaces": {"bottom": {"outermost_cations_to_the_electrode's_first_plane_A": 3.35, "that_plane's_buckling_A": 0.33, "outermost_non-metals'_heights_beyond_those_cations_A": {"N": [0.04, 0.68, 0.68]}, "contacts_from_the_film_to_the_electrode": [{"pair": "N–Zr", "per_nm2": 7.2, "shortest_and_mean_A": [2.1, 2.1]}, {"pair": "Al–Zr", "per_nm2": 14.5, "shortest_and_mean_A": [3.32, 3.35]}, {"pair": "Sc–Zr", "per_nm2": 7.2, "shortest_and_mean_A": [3.36, 3.36]}], "Bader_charge_of_the_electrode's_nearer_half_e_per_nm2": 3.45, "outermost_non-metals'_mean_Bader_charges_e": {"N": -2.11}, "search": "Of 192 structures relaxed on PET-MAD, no other was distinct and low enough to try in DFT."}, "top": {"outermost_cations_to_the_electrode's_first_plane_A": 1.99, "that_plane's_buckling_A": 0.03, "outermost_non-metals'_heights_beyond_those_cations_A": {"N": [-0.48, -0.47, -0.47]}, "contacts_from_the_film_to_the_electrode": [{"pair": "Al–N", "per_nm2": 7.2, "shortest_and_mean_A": [1.92, 1.92]}, {"pair": "Sc–N", "per_nm2": 3.6, "shortest_and_mean_A": [2.13, 2.13]}, {"pair": "Al–Zr", "per_nm2": 21.7, "shortest_and_mean_A": [3.4, 3.44]}, {"pair": "Sc–Zr", "per_nm2": 10.9, "shortest_and_mean_A": [3.56, 3.59]}], "Bader_charge_of_the_electrode's_nearer_half_e_per_nm2": -4.88, "outermost_non-metals'_mean_Bader_charges_e": {"N": -2.22}, "search": "Of 192 structures relaxed on PET-MAD, no other was distinct and low enough to try in DFT."}}, "r²SCAN+rVV10_structure": {"formula": "N42Sc8Al16Zr15", "cell_A": [[5.636, 0.0, 0.0], [-2.818, 4.905, 0.0], [0.127, 0.023, 35.305]], "atoms_x_y_z_A": "N -1.09 4.89 -8.51; N 1.72 3.25 -8.45; N 4.55 1.64 -8.45; Zr 2.63 4.89 -7.05; Zr 2.70 1.66 -7.00; Zr -0.12 3.20 -6.95; N 0.70 4.89 -6.09; N 3.65 3.36 -6.07; N 0.84 1.51 -6.06; Zr 1.69 0.01 -4.33; N -0.16 3.34 -3.46; N 2.65 1.57 -3.44; N 5.63 0.01 -3.13; Zr 4.54 1.68 -2.78; Zr 1.72 3.24 -2.78; N 4.53 1.79 -0.68; N 1.71 3.12 -0.68; Sc 5.55 0.01 -0.04; N 1.94 0.01 -0.04; Al -0.07 3.24 0.02; Al 2.75 1.67 0.02; N 0.10 3.07 1.89; N 2.92 1.85 1.89; N 5.43 0.01 2.11; Sc 1.94 0.01 2.28; Al 4.66 1.69 2.52; Al 1.84 3.22 2.52; N 4.59 1.79 4.39; N 1.77 3.12 4.39; N 2.01 0.01 4.56; Sc 5.57 0.01 4.84; Al -0.01 3.24 4.97; Al 2.81 1.68 4.97; N 0.07 3.13 6.85; N 2.88 1.79 6.85; N 5.47 0.01 7.04; Sc 1.92 0.01 7.32; Al 4.66 1.68 7.42; Al 1.85 3.23 7.42; N 4.59 1.79 9.31; N 1.77 3.14 9.31; N 2.00 0.01 9.51; Sc 5.55 0.01 9.80; Al -0.01 3.23 9.89; Al 2.81 1.69 9.89; N 0.07 3.13 11.77; N 2.89 1.79 11.77; N 5.48 0.01 12.02; Sc 1.94 0.01 12.26; Al -0.98 1.71 12.36; Al 1.84 3.22 12.37; N 4.57 1.82 14.24; N 1.75 3.11 14.25; N 2.02 0.01 14.48; Sc 5.53 0.01 14.64; Al 0.00 3.22 14.86; Al 2.81 1.70 14.86; N 5.43 0.01 16.76; N 2.89 1.81 16.76; N 0.07 3.12 16.77; Sc 1.86 0.02 17.11; Al 4.67 1.64 17.30; Al 1.86 3.28 17.30; N 1.87 3.28 19.21; N 4.67 1.64 19.21; N 1.86 0.02 19.24; Zr -0.02 3.28 20.13; Zr 5.61 0.01 20.19; Zr 2.80 1.65 20.20; N 0.91 1.66 21.58; N 3.74 3.27 21.58; N 3.75 0.00 21.58; Zr -0.95 1.69 22.95; Zr 1.82 3.28 22.95; Zr -0.93 4.88 22.96; N 2.80 1.66 24.23; N 5.61 0.01 24.23; N -0.02 3.27 24.24; Zr 0.89 4.89 25.49; Zr -1.86 3.28 25.50; Zr 0.90 1.68 25.50"}}, "notes_on_the_results": {"doubts": ["In this stack, the bottom electrode's plane 2, counted from the film, rearranged, with atoms 0.7 Å (rms) from its crystal's sites."]}, "run_times": ["r²SCAN+rVV10 relaxation of the film's bulk crystal in VASP (12 atoms): 1,844 s on 32 vCPUs (AMD EPYC).", "r²SCAN+rVV10, PBEsol, LDA, RPBE, TASK band edges of the film's bulk crystal in VASP (12 atoms): 82 s on 32 vCPUs (Intel Xeon).", "HSE06 band edges of the film's bulk crystal in VASP (12 atoms): 927 s on 32 vCPUs (AMD EPYC).", "r²SCAN+rVV10 Berry phases and PBEsol optical permittivity of the film's bulk crystal in VASP (12 atoms): 672 s on 32 vCPUs (AMD EPYC).", "r²SCAN+rVV10 relaxation of an electrode's bulk crystal in VASP (8 atoms): 993 s on 16 vCPUs (AMD EPYC).", "search for an interface's structure with the learned potential PET-MAD, 2 runs (57 atoms): 269 to 378 s each on 32 vCPUs (AMD EPYC, Intel Xeon).", "first relaxation of a capacitor with the learned potential PET-MAD (81 atoms): 14 s on 8 vCPUs (AMD EPYC).", "r²SCAN+rVV10 relaxation of a capacitor in VASP, with steps from PET-MAD (81 atoms): 3,117 s on 32 vCPUs (AMD EPYC).", "r²SCAN+rVV10 single point of a capacitor in VASP, with Bader charges by critic2 (81 atoms): 542 s on 32 vCPUs (Intel Xeon).", "PBEsol, LDA, RPBE single points of a capacitor in VASP (81 atoms): 608 s on 32 vCPUs (AMD EPYC).", "PBEsol single point of a capacitor in VASP (81 atoms): 755 s on 32 vCPUs (AMD EPYC).", "r²SCAN+rVV10 single point of a capacitor with spin in VASP (81 atoms): 1,383 s on 32 vCPUs (AMD EPYC).", "TASK single point of a capacitor in VASP (81 atoms): 637 s on 32 vCPUs (AMD EPYC).", "r²SCAN+rVV10 band edges and Berry phase of a crystal that repeats the film's middle in VASP (12 atoms): 140 s on 32 vCPUs (Intel Xeon)."]}